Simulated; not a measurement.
{"formula": "MgTiNb", "space_group": "Cmme", "property": "plasma frequency and Fermi velocity", "method": {"name": "r²SCAN", "program": "The DFT code and BoltzTraP2 26.3.1", "known_error": "In our tests on 28 metals, its plasma frequencies missed the measured ones by 13% in the median and were mostly too high, most of all in the magnets Fe and FeSn, at 1.7 and 2.6 times the measured."}, "notes": ["BoltzTraP2 interpolated the bands from 3822 irreducible k-points. The sums over the Fermi surface are at 300 K, without spin–orbit coupling. The plasma frequency is Drude's, unscreened. All electrons are taken to have one mean free path λ, which isn't calculated. Correlations that make electrons heavier are left out.", "These are the figures of the magnetic order that is given, and can change much with that order.", "The remaining notes are on the crystal's structure and ground state.", "r²SCAN can give a metal moments that are too large, or that the real one lacks, and can choose the wrong order."], "caution": "The crystal's structure or ground state is in some doubt; see the notes after the results.", "values": {"plasma_frequency_eV": 3.12, "rms_fermi_velocity_1e5_m_per_s": 2.86, "resistivity_times_mean_free_path_1e-16_ohm_m2": 15.7, "lowest_plasma_frequency_eV": 1.96, "highest_plasma_frequency_eV": 3.6, "resistivity_times_mean_free_path_along_best_axis_1e-16_ohm_m2": 12.1, "resistivity_times_mean_free_path_along_worst_axis_1e-16_ohm_m2": 38.4}, "structure": {"cell": {"a": 3.36, "b": 4.718, "c": 14.344}, "sites": [["Mg", "4g", 0, 0.25, 0.0919], ["Ti", "4g", 0, 0.25, 0.734], ["Nb", "4g", 0, 0.25, 0.4199]], "relaxed_in": "r²SCAN", "starting_structure": "a calculated one from the Alexandria database"}, "ground_state": {"method": "r²SCAN", "program": "dft", "energy_above_hull_meV_per_atom": 46, "magnetic_order": "antiferromagnetic"}, "notes_on_the_results": {"notes": ["The plasma frequency is 3.60 eV along a, 3.52 along b and 1.96 along c, with a root mean square of 3.12. On their own k-mesh, these sums have 0.86 states per eV and atom at the Fermi level.", "The resistivity times λ is 12.1 × 10⁻¹⁶ Ω m² along a, 12.2 along b and 38.4 along c, with a harmonic mean of 15.7.", "The remaining notes are on the crystal's structure and ground state.", "In its magnetic order, a distortion shifts atoms by up to 0.02 Å, which is averaged out in the structure that is given."]}, "run_times": {"this_property": ["r²SCAN single point with band energies, 24 runs (24 atoms, 240 k-points, spin-polarised): from 50 s (bands at 42 k-points) to 3.6 min (bands at 382 k-points) on 16 vCPUs, summing to 51 min.", "BoltzTraP2, band interpolation and Boltzmann transport, 5 runs (24 atoms): from 4 s (38 bands, 42 irreducible k-points) to 24 s (42 bands, 1,400 irreducible k-points) on 4 vCPUs (AMD EPYC), summing to 46 s.", "BoltzTraP2, band interpolation and Boltzmann transport (24 atoms, 42 bands, 3,822 irreducible k-points): 78 s on 32 vCPUs (Intel Xeon).", "Together these used 14 vCPU-hours."]}}